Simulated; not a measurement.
{"formula": "CaZrSiO5", "space_group": "C2/c", "property": "dielectric response", "method": {"name": "r²SCAN perturbation theory, at 0 K", "program": "dft"}, "notes": ["The indices and the reflectance, at normal incidence, hold well below the gap and above the vibrations, and the polarisability is by Clausius and Mossotti's relation. A single permittivity is a mean over directions, and the single index and the reflectance follow from the mean electronic permittivity. The principal indices are listed lowest first, and the birefringence is their spread.", "Tensors have x along a and y in the plane of a and b, and a Born tensor is that of the atom at its site's listed position, with a row for each direction of the field. An element's sites are numbered in the structure's order.", "The listed frequencies are harmonic, at Γ and transverse, with each degenerate set given once, and a negative one is imaginary. Stability away from Γ wasn't calculated.", "The remaining notes are on the crystal's structure and ground state.", "The gap in r²SCAN is typically 20 to 30% too narrow, by our tests."], "structure": {"cell": {"a": 6.745, "b": 8.947, "c": 7.383, "beta": 113.17}, "sites": [["Ca", "4e", 0, 0.3353, 0.25], ["Zr", "4a", 0, 0, 0], ["Si", "4e", 0, 0.6792, 0.25], ["O", "4e", 0, 0.0881, 0.25], ["O", "8f", 0.1081, 0.2147, 0.6318], ["O", "8f", 0.1734, 0.4343, 0.9072]], "relaxed_in": "r²SCAN", "starting_structure": "a calculated one from the Alexandria database"}, "values": {"static_permittivity": null, "electronic_permittivity": 3.44, "ionic_permittivity": null, "refractive_index": 1.86, "principal_refractive_indices": [1.814, 1.851, 1.899], "birefringence": 0.086, "reflectance_below_the_gap": 0.09, "electronic_polarisability_Å3_per_formula_unit": 11.0, "static_permittivity_tensor": null, "electronic_permittivity_tensor": [[3.3, 0, -0.07], [0, 3.43, 0], [-0.07, 0, 3.59]], "born_charges_e": [{"site": "Ca", "mean": 2.46, "tensor": [[2.42, 0, 0.13], [0, 2.83, 0], [0.15, 0, 2.14]]}, {"site": "Zr", "mean": 5.41, "tensor": [[5.03, -0.06, -0.69], [0.18, 4.78, 0.2], [-0.21, 0.82, 6.41]]}, {"site": "Si", "mean": 3.45, "tensor": [[3.23, 0, 0.55], [0, 3.83, 0], [-0.23, 0, 3.28]]}, {"site": "O1", "mean": -2.75, "tensor": [[-1.77, 0, 1.34], [0, -2.2, 0], [1.28, 0, -4.3]]}, {"site": "O2", "mean": -2.11, "tensor": [[-1.84, 0.29, 0.15], [0.18, -2.58, -0.7], [0.18, -0.69, -1.9]]}, {"site": "O3", "mean": -2.18, "tensor": [[-2.62, -0.55, -0.82], [-0.61, -2.04, -0.34], [-0.68, -0.38, -1.87]]}], "infrared_active_frequencies_cm-1": [-32, 118, 123, 173, 190, 231, 234, 247, 258, 277, 297, 302, 332, 386, 426, 485, 519, 519, 537, 548, 842, 856, 874, 894], "permittivity_that_each_adds": null, "other_optical_frequencies_cm-1": [-61, 137, 163, 169, 206, 278, 285, 300, 310, 340, 369, 428, 506, 533, 558, 569, 744, 864, 877, 910, 972], "highest_polar_longitudinal_frequency_cm-1": 1002}, "ground_state": {"method": "r²SCAN", "program": "dft", "energy_above_hull_meV_per_atom": 21, "magnetic_order": "none"}, "notes_on_the_results": {"notes": ["The static permittivity is too unsure to count as a result. A vibration at Γ is imaginary, at 61i cm⁻¹, so in r²SCAN the crystal would distort, unless zero-point motion or heat holds it. The ions' response holds only at a minimum. Moving the atoms along the vibration at 61i cm⁻¹ would lower the space group to P-1. From the electrons and the real vibrations alone, the static permittivity would be 10.5 along b, and from 13.4 to 15.9 in the plane of a and c, with a mean of 13.3. That leaves out a polar vibration that came out imaginary or at zero, so a real crystal's value may be far higher for a field along that vibration's dipole.", "The lowest optical vibration's kinetic energy is 77% Ca and 21% O, and the highest one's 68% O and 31% Si.", "The structure's symmetry forbids piezoelectricity."], "on_the_method": {"known_error": "In our tests against measurements, in r²SCAN, electronic permittivities under 5, in transition metals' compounds, were typically 10% off (4 crystals)."}}, "run_times": {"this_property": ["r²SCAN DFPT Γ-point phonons, permittivity and Born charges with their ground state (16 atoms, 45 k-points, further k-points of its own for the field's response): 53 s on 16 vCPUs (Intel Xeon)."]}}